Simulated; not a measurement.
{"formula": "Ge7Si25", "space_group": "P1", "property": "point defect", "of": {"defect": "Ga on Ge's site", "site": ["Ge", "1a", 0.9951, 0.9949, 0.2534]}, "method": {"name": "DD-RSH-CAM supercell at one k-point, with the atoms held where r²SCAN left them after a search in PBEsol, and corrected for its size", "program": "VASP 6.6.1, with our DFT code for the band gap and the permittivities, and pydefect 0.10.1 for the correction", "known_error": "Four deep acceptors' levels were 0.4 to 1.2 eV deeper than measured."}, "notes": ["Only the nearest neighbours are listed, so longer bonds may be left out.", "A shallow level's depth isn't the hybrid's own, since the model takes its mass and permittivity from the study in r²SCAN."], "caution": "Some of these results are doubtful; see the notes after them.", "values": {"host_band_gap_eV": 1.0, "stable_charges": [0, -1], "transition_levels": [{"charges": "0/-1", "above_valence_band_eV": 0.03, "below_conduction_band_eV": 0.97, "kind": "shallow acceptor"}]}, "structure": {"cell": {"a": 6.721, "b": 6.722, "c": 15.523, "alpha": 90, "beta": 90, "gamma": 70.53}, "sites": [["Ge", "1a", 0, 0, 0], ["Ge", "1a", 0.0003, 0.5004, 0.1248], ["Ge", "1a", 0.3725, 0.873, 0.7513], ["Ge", "1a", 0.3789, 0.8723, 0.2521], ["Ge", "1a", 0.8712, 0.3775, 0.2544], ["Ge", "1a", 0.8729, 0.3722, 0.751], ["Ge", "1a", 0.9951, 0.9949, 0.2534], ["Si", "1a", -0.0001, 0.4999, 0.3804], ["Si", "1a", -0.0005, 0.4994, 0.625], ["Si", "1a", -0.0003, 0.4998, 0.8767], ["Si", "1a", 0.3733, 0.3736, 0.3782], ["Si", "1a", 0.373, 0.3732, 0.6259], ["Si", "1a", 0.3732, 0.3735, 0.8771], ["Si", "1a", 0.3729, 0.8734, 0.5022], ["Si", "1a", 0.3786, 0.8727, 0.0012], ["Si", "1a", 0.3792, 0.3729, 0.1258], ["Si", "1a", 0.4953, 0.4953, 0.2525], ["Si", "1a", 0.4949, 0.4948, 0.7514], ["Si", "1a", 0.5003, 0.0002, 0.1249], ["Si", "1a", 0.4998, -0.0002, 0.3795], ["Si", "1a", 0.4995, -0.0004, 0.625], ["Si", "1a", 0.4999, -0.0003, 0.8775], ["Si", "1a", 0.5, 0.4998, 0.0009], ["Si", "1a", 0.4995, 0.4995, 0.5021], ["Si", "1a", 0.8705, 0.8768, 0.1257], ["Si", "1a", 0.8716, 0.3773, 0.9991], ["Si", "1a", 0.8722, 0.8719, 0.3808], ["Si", "1a", 0.8722, 0.8718, 0.8747], ["Si", "1a", 0.8733, 0.3726, 0.5026], ["Si", "1a", 0.8728, 0.8726, 0.6259], ["Si", "1a", 0.9948, 0.9947, 0.7506], ["Si", "1a", 0.9995, 0.9994, 0.503]], "relaxed_in": "r²SCAN", "starting_structure": "a calculated one from the Open Quantum Materials Database"}, "ground_state": {"method": "r²SCAN", "program": "our DFT code", "energy_above_hull_meV_per_atom": 6, "magnetic_order": "none"}, "notes_on_the_results": {"notes": ["Charges from +1 to −1 were calculated, in a supercell of 96 atoms whose images lie 11.0 Å apart. There, at one mean-value k-point, away from Γ, VASP relaxed eight defect structures with PBEsol, and then, with r²SCAN, the best at each charge that the defect held. A relaxation stops, often at its first step in the second functional, once it is predicted to gain under 4 meV more in the first or 8 meV in the second, and that gain is counted. One that runs out of steps may have up to 50 meV left. The size correction (after Kumagai and Oba) uses a static permittivity of 12.3. Of three sites it is on the one that is lowest at a charge of −1, by 0.02 and 0.07 eV in PBEsol. Its other charges were started only there, and on another site its levels may differ. Of the seven sites that Ge has, only three were calculated.", "VASP then ran DD-RSH-CAM on two of the defect's structures and on the perfect cell, with the atoms held. Those are the states that were stable in r²SCAN or might become so, and the hybrid hasn't tested any other charge. The valence-band top is the perfect cell's highest level, moved by r²SCAN's step from its k-point to the true top, and the gap of 1.0 eV is DD-RSH-CAM's by our DFT code. DD-RSH-CAM's share of exact exchange falls from 100% at short range to 8% at long range, which is the inverse of the crystal's electronic permittivity, and is half way between at 0.4 Å.", "As the Fermi level rises through the gap, the defect's charge goes from 0 to −1. (0/−1) is shallow: no deeper state of its hole was found, and a hydrogen-like model with a calculated band mass of 0.32 free-electron masses binds it by roughly 0.029 eV. No positive state was found to be stable in the gap.", "Counting from the valence-band top, the study from r²SCAN's energies, in HSE06's gap of 1.1 eV, has (0/−1) shallow, about 0.029 eV from the valence-band top by a hydrogen-like model.", "At a charge of −1, it has 2 Si at 2.38 Å and 2 Ge at 2.41 Å, where Ge had 2 Si at 2.39 Å and 2 Ge at 2.43 Å.", "In DD-RSH-CAM some of the charge is in a band at a charge of 0, so that state is left out.", "These further numbers aren't settled. A state at a charge of 0 isn't counted, since some of the charge is in a band. If it is counted, then by DD-RSH-CAM's own states, at 0 and −1, (0/−1) lies 0.20 eV above the valence-band top. The energy of so spread a hole depends on the cell. At its one k-point, the perfect crystal's highest filled level lies 0.14 eV below the valence-band top, and the hole gains up to 0.12 eV by exchange with itself.", "The remaining notes are on the crystal's structure and ground state.", "At its size, the gap in r²SCAN is typically 20 to 40% too narrow, by our tests, and can be under half the real one."]}, "run_times": {"this_property": ["Our DFT code, r²SCAN DFPT permittivity and Born charges with their ground state (32 atoms, 32 k-points, 147-point k-mesh for the density and further k-points of its own for the field's response): 19 min on 16 vCPUs (AMD EPYC).", "Our DFT code, RPA@r²SCAN dielectric matrix at one q-point with its ground state (32 atoms, 2 k-points, 2,758 empty bands, 100 eV screening cutoff): 4.1 min on 16 vCPUs (AMD EPYC).", "Our DFT code, DD-RSH-CAM single point (32 atoms, 18 k-points): 5.0 min on 32 vCPUs (AMD EPYC).", "Our DFT code, DD-RSH-CAM's screened stand-in single point with band energies (32 atoms, 18 k-points, bands at 4 k-points): 7.7 min on 32 vCPUs (AMD EPYC).", "Our DFT code, r²SCAN single point (32 atoms, 18 k-points): 12 s on 16 vCPUs (AMD EPYC).", "Our DFT code, HSE06 single point with band energies (32 atoms, 18 k-points, bands at 4 k-points): 5.1 min on 32 vCPUs (AMD EPYC).", "Our DFT code, r²SCAN single point with band energies (32 atoms, 40 k-points, bands at 4 k-points): 24 s on 16 vCPUs (AMD EPYC).", "Our DFT code, r²SCAN DFPT Γ-point phonons, permittivity and Born charges with their ground state (32 atoms, 32 k-points, 147-point k-mesh for the density and further k-points of its own for the field's response): 22 min on 16 vCPUs (AMD EPYC).", "pydefect, finite-size charge corrections, 8 runs: 1 to 4 s each on 4 vCPUs (AMD EPYC), summing to 22 s.", "Its runs, timed or not, include those on the perfect crystal, and the semilocal search for the defect's structures."]}}